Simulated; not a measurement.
{"formula": "Mg2BiBr", "space_group": "Cmcm", "property": "band gap", "method": {"name": "HSE06, without phonons or spin–orbit coupling, but for the values that name the coupling", "program": "dft", "known_error": "In our tests on 56 compounds of Tl, Pb or Bi, HSE06 without spin–orbit coupling missed the measured gap by 0.5 eV on average, and was usually too wide."}, "notes": ["The change that spin–orbit coupling makes to the gap is from HSE06 made self-consistent with it.", "In our tests on 16 gaps under 4 eV, HSE06 with the coupling was 0.2 eV narrower than measured on average, and it can be 1 eV narrower in an ionic crystal."], "values": {"band_gap_eV": 1.72, "gap_type": "direct", "valence_top_at": "Γ", "conduction_bottom_at": "Γ", "least_direct_gap_eV": 1.72, "band_gap_with_spin_orbit_eV": 1.41, "least_direct_gap_with_spin_orbit_eV": 1.41}, "structure": {"cell": {"a": 4.575, "b": 16.101, "c": 6.869}, "sites": [["Mg", "8f", 0, 0.1682, 0.0075], ["Bi", "4c", 0, 0.3207, 0.25], ["Br", "4c", 0, 0.0496, 0.25]], "relaxed_in": "r²SCAN+rVV10", "starting_structure": "a calculated one from the Alexandria database"}, "ground_state": {"method": "r²SCAN+rVV10", "program": "dft", "energy_above_hull_meV_per_atom": 69, "band_gap_eV": 1.62, "band_gap_with_spin_orbit_eV": 1.33, "magnetic_order": "none"}, "notes_on_the_results": {"notes": ["The remaining notes are on the crystal's structure and ground state.", "The crystal's relaxation began in space group P-1 with 8 atoms in the primitive cell, and ended within 0.03 Å of the higher symmetry of space group Cmcm."]}, "run_times": {"this_property": ["HSE06 single point with band energies (8 atoms, 40 k-points, bands at 3 k-points): 17 s on 16 vCPUs (Intel Xeon).", "HSE06 single point (8 atoms, 16 k-points): 10 s on 16 vCPUs (Intel Xeon).", "HSE06+SOC single point (8 atoms, 16 k-points): 25 s on 16 vCPUs (Intel Xeon).", "Together these used 14 vCPU-minutes."]}}